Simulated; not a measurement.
{"formula": "Au2AgAl", "space_group": "Imm2", "property": "Mössbauer parameters", "of": {"nucleus": "197Au"}, "method": {"name": "r²SCAN", "program": "dft", "known_error": "Those of linear gold(I) were 11 to 38% too small, and those of square-planar gold(III) up to 1.9 mm/s off, most of all where the measured one is near zero."}, "notes": ["Spin–orbit coupling is left out, which can move the gradients at and beside Au. In our tests it moved some heavy elements' by next to nothing, and Bi's in Bi₂Se₃ by over half.", "Where the asymmetry is near 1, the signs and Vzz's axis say little."], "caution": "The crystal's structure or ground state is in some doubt; see the notes after the results.", "values": {"sites": {"Au1": {"isomer_shift_mm_per_s": null, "quadrupole_splitting_mm_per_s": 0.61, "Vzz_1e21_V_per_m2": 5.14, "asymmetry": 0.85, "Vzz_axis": "along a"}, "Au2": {"isomer_shift_mm_per_s": null, "quadrupole_splitting_mm_per_s": 1.42, "Vzz_1e21_V_per_m2": 11.9, "asymmetry": 0.91, "Vzz_axis": "along a"}}}, "structure": {"cell": {"a": 3.617, "b": 4.234, "c": 8.726}, "sites": [["Au", "2a", 0, 0, 0], ["Au", "2b", 0, 0.5, 0.2332], ["Ag", "2a", 0, 0, 0.4616], ["Al", "2b", 0, 0.5, 0.7201]], "relaxed_in": "r²SCAN", "starting_structure": "a calculated one from the Alexandria database"}, "ground_state": {"method": "r²SCAN", "program": "dft", "energy_above_hull_meV_per_atom": 58, "magnetic_order": "none"}, "notes_on_the_results": {"notes": ["The parameters are for atoms at rest. Velocities are for the γ ray of 77.3 keV. The splitting has the sign of eQVzz, for the ground level's tabulated quadrupole moment Q of +547 mb (Stone, IAEA, INDC(NDS)-0833, 2021). A site's number counts its element's sites in the structure's order.", "At Au1 the isomer shift comes out as +1.42 mm/s.", "At Au2 the isomer shift comes out as +1.45 mm/s.", "By Löwdin's projections in the DFT code, Au1's d orbitals hold 9.69 electrons, and dxy + dx²−y² − (dxz + dyz)/2 − dz² is +0.01, with z along the axis of Vzz; Au2's d orbitals hold 9.68 electrons, and dxy + dx²−y² − (dxz + dyz)/2 − dz² is +0.01, with z along the axis of Vzz. These counts move charge from anions to cations, so they compare only between sites with like neighbours, and to about 0.03 electron. A positive imbalance makes Vzz more positive, but uneven p orbitals, which aren't counted, often outweigh it.", "The isomer shift is against a source in Pt, from the density at the nucleus by a straight line that is fitted to the measured shifts of 12 sites. It misses those by nearly a fifth of their range, so the shift isn't given as a value.", "The remaining notes are on the crystal's structure and ground state.", "Another structure of this formula, one from Alexandria in space group P4/mmm, lies 45 meV per atom below the crystal."]}, "run_times": {"this_property": ["r²SCAN single point with electric field gradients (4 atoms, 16,000 k-points): 38 s on 16 vCPUs (Intel Xeon).", "r²SCAN single point with electric field gradients on a coarser k-mesh as a check (4 atoms, 6,000 k-points): 77 s on 4 vCPUs (Intel Xeon).", "r²SCAN single point (4 atoms, 3,072 k-points): 47 s on 4 vCPUs (AMD EPYC).", "Together these used 18 vCPU-minutes."]}}